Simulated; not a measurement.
{"formula": "MgRh2In2", "space_group": "P4/mbm", "property": "orbital make-up of the electronic states", "method": {"name": "r²SCAN, with Löwdin's projections of the states", "program": "our DFT code", "known_error": "In our tests on 61 crystals, our DFT code and VASP agreed within 0.05 eV on a centre and 1 point on a share nine times in ten, but another choice of orbitals often changes a share by 10 to 60% of itself, and typically moves a centre by 0.1 eV, or by 0.3 for an early metal's d and 0.7 for a metal's p."}, "notes": ["Our DFT code projects the states on free atoms' orbitals, made orthogonal by Löwdin's method, and our own script averages over energy, so counts and shares are approximate.", "A shell's centre is the mean energy of the middle 80% of its filled states, over all its element's atoms, and its marks are the means around their 10% and 90% points. Its count includes its share of the bonds, so a formally empty shell has one too.", "Energies are from the Fermi level, and states are counted down to −12 eV, or −17 for In 5s and In 5p. A shell may have gaps between its marks, so its centre is a mean and needn't be a level. Weight in a distant band can pull a mark far out, and the centre too.", "Densities of states are of both spins, and are converged to about 5%, except beside narrow peaks and in dips. Those at the Fermi level are averaged over about 0.1 eV, so beside a steep edge they take in its tail.", "The rest of the states lies in shells that aren't named, such as most elements' outer s, or in no orbital, as between the atoms. Most metals' empty p shells aren't projected on, so their neighbours' counts and shares take in part of that weight.", "These states are calculated without spin–orbit coupling, which would split In 5p."], "values": {"filled_shells": {"Rh 4d": {"electrons_per_atom": 8.6, "centre_eV": -2.29, "lower_mark_eV": -4.0, "upper_mark_eV": -1.1}, "In 5s": {"electrons_per_atom": 1.1, "centre_eV": -6.37, "lower_mark_eV": -8.5, "upper_mark_eV": -3.3}, "In 5p": {"electrons_per_atom": 2.3, "centre_eV": -3.41, "lower_mark_eV": -6.8, "upper_mark_eV": -0.8}}, "states_at_the_fermi_level_per_eV_per_atom": 0.35, "mean_states_per_eV_per_atom_in_ranges_from_the_fermi_level": {"−1.5 to 0 eV": 0.65, "−0.3 to 0 eV": 0.35, "0 to 0.3 eV": 0.35, "0 to 1.5 eV": 0.32}, "shares_at_the_fermi_level_percent": {"Rh 4d": 50, "In 5p": 35, "In 5s": 3, "the rest": 12}, "states_at_the_fermi_level_per_eV_per_atom_of_its_element": {"Rh 4d": 0.43, "In 5s": 0.026, "In 5p": 0.3}}, "structure": {"cell": {"a": 7.466, "c": 3.204}, "sites": [["Mg", "2a", 0, 0, 0], ["Rh", "4g", 0.1461, 0.6461, 0], ["In", "4h", 0.348, 0.848, 0.5]], "relaxed_in": "r²SCAN", "starting_structure": "a calculated one from the Alexandria database"}, "ground_state": {"method": "r²SCAN", "program": "our DFT code", "energy_above_hull_meV_per_atom": 69, "magnetic_order": "none"}, "notes_on_the_results": {"notes": ["Within 1.5 eV of the Fermi level the density of states, per eV and atom and averaged over about 0.1 eV, is highest (1.80) at the lower end of that range. Within 1.5 eV of the Fermi level it is lowest (0.22) at the upper end of that range.", "The remaining notes are on the crystal's structure and ground state.", "Another structure of this formula, one from Alexandria in space group Imma, lies 57 meV per atom below the crystal."]}, "run_times": {"this_property": ["Our DFT code, r²SCAN single point with density of states (10 atoms, 275 k-points, 1,620-point k-mesh for the density of states): 13 s on 16 vCPUs (AMD EPYC)."]}}